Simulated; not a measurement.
{"formula": "CsNpI4", "space_group": "C2/c", "property": "magnetic ground state among collinear orders", "method": {"name": "r²SCAN+U (U = 1 eV on Np)", "program": "dft", "known_error": "Our tests don't give its error for the magnetic order of a compound of Np or Pu, and it can choose the wrong order, or give one to a crystal that really has none."}, "notes": ["The moments are spins alone, and a site's is that within a sphere whose radius is about 0.4 of its atom's shortest bond.", "The values with spin–orbit coupling rest on a further run, with no atom moved and the spins started along c. All the others leave it out. A small change in an actinide's spin doesn't show that the coupling matters little.", "The moments on neptunium are the spins alone, without the orbital moment, which opposes the spin and is usually as large or larger. The real moments on neptunium, and their order, may be quite different, or they may vanish."], "caution": "Some of these results are doubtful; see the notes after them.", "structure": {"cell": {"a": 11.25, "b": 17.028, "c": 7.996, "beta": 123.54}, "sites": [["Cs", "4e", 0, 0.1351, 0.25], ["Np", "4e", 0, 0.5814, 0.25], ["I", "8f", 0.1571, 0.2921, 0.6789], ["I", "8f", 0.2054, 0.4567, 0.2142]], "relaxed_in": "r²SCAN+U (U = 1 eV on Np)", "starting_structure": "a calculated one from the Alexandria database"}, "values": {"magnetic_order": "ferromagnetic", "kind_of_order_is_decided_in_this_method": false, "net_moment_μB_per_formula_unit": 4.0, "magnetisation_T": 0.15, "site_moments_μB": {"Np": 3.84}, "with_spin_orbit": {"sizes_of_spin_moments_μB": {"Np": 3.71}, "net_spin_moment_μB_per_formula_unit": 3.89}, "without_it_on_the_same_k_points": {"sizes_of_spin_moments_μB": {"Np": 3.84}, "net_spin_moment_μB_per_formula_unit": 4.0}, "list_of_orders": [{"order": "spins opposed in none of the Np–Np pairs at 4.86 Å and all at 7.47 Å", "energy_meV_per_magnetic_atom": -0.1}, {"order": "spins opposed in none of the Np–Np pairs at 4.86 Å and half at 7.47 Å", "energy_meV_per_magnetic_atom": 0.0}, {"order": "parallel spins", "energy_meV_per_magnetic_atom": 0}, {"order": "spins opposed in half of the Np–Np pairs at 4.86 Å and half at 7.47 Å", "energy_meV_per_magnetic_atom": 0.2}, {"order": "spins opposed in all of the Np–Np pairs at 4.86 Å and none at 7.47 Å", "energy_meV_per_magnetic_atom": 0.4}]}, "ground_state": {"method": "r²SCAN+U", "program": "dft", "energy_above_hull_meV_per_atom": 34}, "notes_on_the_results": {"notes": ["By their coarse meshes of k-points, the list's energies can be several meV off.", "The lowest orders that were compared lie within 1 meV per magnetic atom of each other, so in this method the crystal would order only below about 10 K, if at all, unless other pairs of spins couple more strongly.", "The magnetic order is undecided, since the lowest states are too close to rank with confidence. One of them has opposed spins and no net moment, and the values are for another.", "No state is clearly lower than this one, of those found from nine collinear starts. The list's distances and energies, per Np, are from rougher runs with fewer k-points, on the structure relaxed from parallel spins. With the full k-points, and relaxed only where that promised a gain, the best other state lies 0.1 meV per Np lower. That is so slight that parallel spins are shown by convention. In the rougher runs, an opposed order at +0.6 meV per Np has a gap in r²SCAN+U that is 0.19 eV wider than parallel spins'. The list leaves out further states, from +0.2 up.", "The electrons with a U may settle in several states, and this is the lowest that a search found in this cell. A run that starts from free atoms' orbitals, with high parallel spins, ends instead in another insulating state. That lies 36 meV per atom above the lowest state that a search of the orbitals finds, with both on a starting guess that a learned potential had relaxed and DFT hadn't."]}}